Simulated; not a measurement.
{"formula": "Zn2TeS", "space_group": "P-4m2", "property": "spin–orbit splittings at the band edges", "method": {"name": "r²SCAN with spin–orbit coupling", "program": "dft", "known_error": "In our tests on 11 semiconductors with no atom heavier than tellurium, r²SCAN's split-off energies were typically 5% under the measured ones (in Carrier and Wei, arXiv:cond-mat/0403409), while its gaps are usually too narrow, and its spin splittings have had only one test against measurement (Sakano et al., arXiv:1205.3005)."}, "notes": ["The bands, and so the gap, were made self-consistent with spin–orbit coupling, with no atom moved.", "The remaining notes are on the crystal's structure and ground state.", "The gap in r²SCAN is typically 20 to 30% too narrow, by our tests.", "With spin–orbit coupling a gap in r²SCAN is usually too narrow, so it needn't be nearer the real one than the gap without."], "caution": "Some of these results are doubtful; see the notes after them.", "structure": {"cell": {"a": 4.081, "c": 5.728}, "sites": [["Zn", "2g", 0, 0.5, 0.2813], ["Te", "1a", 0, 0, 0], ["S", "1c", 0.5, 0.5, 0.5]], "relaxed_in": "r²SCAN", "starting_structure": "a calculated one from the Open Quantum Materials Database"}, "values": {"r²SCAN_gap_without_the_coupling_eV": 1.42, "r²SCAN_gap_with_the_coupling_eV": 1.2, "valence_top_at": "Γ", "conduction_bottom_at": "Γ", "valence_spin_splitting_meV": 0, "valence_spin_splitting_coefficient_α_eV_Å": "under 0.05", "conduction_spin_splitting_meV": 0, "conduction_spin_splitting_coefficient_α_eV_Å": "under 0.05"}, "measured": ["Measured on ZnS0.5Te0.5 (alloy): band gap 2.36 eV."], "ground_state": {"method": "r²SCAN", "program": "dft", "energy_above_hull_meV_per_atom": 68, "magnetic_order": "none"}, "notes_on_the_results": {"notes": ["Without the coupling, the valence edge at Γ has three levels within 341 meV. With it, the second pair of levels there lies 259 meV lower than the first, and the third 748 meV lower. The closest fit to one threefold level has a split-off energy of 546 meV. That doesn't count as a value, since levels so far apart may be unrelated, and fit by chance.", "Without the coupling, the conduction edge isn't a threefold level that lies clear of the other bands, so it gets no split-off energy.", "Spins at the valence edge: the band's two branches lie within 1 meV of each other. Near Γ they have no splitting that is linear in k, or one with a coefficient under 0.05 eV Å. The fit gives about 0.010, which is too small to be resolved here.", "Spins at the conduction edge: the band's two branches lie within 1 meV of each other. Near Γ they have no splitting that is linear in k, or one with a coefficient under 0.05 eV Å."]}, "run_times": {"this_property": ["r²SCAN+SOC single point with band energies (4 atoms, 96 k-points, with a search for the band edges over many further k-points): 12 s on 16 vCPUs (AMD EPYC)."]}}